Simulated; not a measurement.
{"series": "Crystals of M(C13H28N3)(NtBu)2Cl (C13H28N3 is CC(C)N=C([N-]C(C)C)N(C(C)C)C(C)C; NtBu is CC(C)(C)[N-2])", "what_changes": "the metal M, or the crystal's form", "about": "These values are gathered from the members' own records, and the series may have further members that aren't given here. A pair of members is compared in the methods that have both. The methods disagree on it if two put it in opposite orders, each by more than any stated margin, and it's otherwise too close to tell if one is within that margin. Signs are counted likewise. A percentage is null where the mean size is within the margin. Agreement between methods doesn't show that they're right.", "quantities": [{"quantity": "the static energy of sublimation, in kJ/mol", "methods_and_checks": ["Plane-wave PAW DFT in VASP 6.6.1, at 520 eV, without spin–orbit coupling. rev-vdW-DF2 relaxed the crystal, with its cell and in its starting symmetry unless a mode at Γ proved clearly unstable, and the free molecule. r²SCAN-D4, r²SCAN+rVV10 and, in all but the dearest crystals, PBE0-D4 are single points on those structures. The compound is taken to stay this crystal and to evaporate whole: melting, other crystal forms, the loss of a ligand and decomposition weren't calculated, so a value doesn't show that it can be sublimed. In a check against measurements, rev-vdW-DF2 met our marks for enthalpies and temperatures, but missed our mark for changes between like compounds. They're mostly halides, carbonyls, cyclopentadienyls and β-diketonates, with no amide or alkoxide. Some vibrations, single points and gases' shapes were redone after its first scores. On 69 measured crystals the enthalpy's mean error was 13% in rev-vdW-DF2, 13% in r²SCAN-D4, 19% in r²SCAN+rVV10 and 11% in PBE0-D4, with biases of +8%, +3%, +17% and +3%. Part of that is the measurements', as two of one compound differ by 13% on average, in the 39 that have several. In rev-vdW-DF2 the change between 92 like pairs was off by 14 kJ/mol (81% of its mean size), with the right sign in 40 of the 53 changes of 10 kJ/mol or more. On 29, the kelvins at which a measured pressure is reached were off by 8%, 12%, 8% and 12%, in that order of methods, and the pressures by a mean 1.0, 1.6, 1.0 and 1.7 powers of ten. For the 16 metal-organics, hypothetical packings included, log10 of the calculated pressure over the measured one averaged +1.2, +1.9, +0.1 and +2.4, and 9 M(acac)3's entropies of sublimation were 12 to 20% too high, which r²SCAN+rVV10's high enthalpies offset. Hypothetical packings were off by 24% in 25 enthalpies and 15% in 6 temperatures, in rev-vdW-DF2. The worst temperature, ZrBr4's, was off by -44%."], "members": [{"member": "Mo(C13H28N3)(NtBu)2Cl in P-1, hypothetical, packed as its analogue in COD 4340285", "rev-vdW-DF2": 139.2, "r²SCAN-D4": 120.6, "r²SCAN+rVV10": 142.1, "PBE0-D4": 114.8}, {"member": "W(C13H28N3)(NtBu)2Cl in P-1, COD 4340285", "rev-vdW-DF2": 139.6, "r²SCAN-D4": 121.7, "r²SCAN+rVV10": 142.9, "PBE0-D4": 116.4}], "agreement": {"margin": 2.0, "all methods": {"on_each_member's_sign": {"agree": 2, "disagree": 0}, "on_each_pair's_order": {"agree": 0, "disagree": 0, "too_close_to_tell": 1}}, "r²SCAN-D4 against rev-vdW-DF2": {"on_each_member's_sign": {"agree": 2, "disagree": 0}, "on_each_pair's_order": {"agree": 0, "disagree": 0, "too_close_to_tell": 1}, "mean_difference": -18.2, "mean_absolute_difference_as_percent_of_the_mean_size": 13.1, "mean_absolute_difference_in_changes_between_members_as_percent_of_their_mean_size": null}, "r²SCAN+rVV10 against rev-vdW-DF2": {"on_each_member's_sign": {"agree": 2, "disagree": 0}, "on_each_pair's_order": {"agree": 0, "disagree": 0, "too_close_to_tell": 1}, "mean_difference": 3.1, "mean_absolute_difference_as_percent_of_the_mean_size": 2.2, "mean_absolute_difference_in_changes_between_members_as_percent_of_their_mean_size": null}, "PBE0-D4 against rev-vdW-DF2": {"on_each_member's_sign": {"agree": 2, "disagree": 0}, "on_each_pair's_order": {"agree": 0, "disagree": 0, "too_close_to_tell": 1}, "mean_difference": -23.8, "mean_absolute_difference_as_percent_of_the_mean_size": 17.1, "mean_absolute_difference_in_changes_between_members_as_percent_of_their_mean_size": null}}}]}